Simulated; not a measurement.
{"formula": "La3BeVS7", "space_group": "P6_3", "property": "surface energy and band edges", "of": {"face": "(1 1 -2 0)", "termination": "La, with LaS2 at 0.87 Å beneath it as cut"}, "method": {"name": "r²SCAN on a slab, with HSE06 for the band edges that are marked so", "program": "dft", "known_error": "Magnets with a gap are untested, and on ten faces of other crystals ionisation energies were on average 0.8 eV too low in r²SCAN and 0.4 eV off in HSE06, and up to 1.7 and 1.1 too low."}, "notes": ["The slab was started in the crystal's magnetic order, and no other was tried at the face.", "The moments are sizes, for each element's outermost atoms, however deep those lie. Each is within a sphere whose radius is about 0.4 of its atom's shortest bond, so a change in that bond at the face changes the value by that alone.", "The cut isn't flat, but goes round some atoms.", "The cut breaks 15.1 La–S (2.80 to 3.67 Å) bonds per nm², for the two new faces together.", "The slab's atoms weren't shaken in DFT, so any distortion that orders the orbitals at the face may have been missed. In our tests with a U on six faces whose ions have a choice of orbitals, shaking lowered two surface energies, by 12 and 23%.", "The slab is bare and stoichiometric. A learned potential (PET-OMat) chose its cut and starting positions, from which r²SCAN relaxed it, with its middle held. A reconstruction may have been missed.", "The remaining notes are on the crystal's structure and ground state.", "r²SCAN can choose the wrong magnetic order, or give one to a crystal that really has none."], "caution": "The crystal's structure or ground state is in some doubt; see the notes after the results.", "values": {"surface_energy_J_per_m2": 0.79, "ionisation_energy_eV": 3.89, "electron_affinity_eV": 3.7, "ionisation_energy_hse06_eV": 4.45, "electron_affinity_hse06_eV": 3.24, "gap_at_face_eV": 0.19, "tensile_surface_stress_averaged_over_directions_N_per_m": 0.2, "outer_atoms_move_out_from_slab_middle_A": {"La": -0.44}, "moment_within_spheres_of_topmost_atoms_μB": {"V": 1.69}, "their_moment_within_spheres_in_the_crystal_μB": {"V": 1.71}}, "structure": {"cell": {"a": 10.167, "c": 6.007}, "sites": [["La", "6c", 0.1419, 0.3908, 0], ["Be", "2b", "1/3", "2/3", 0.4137], ["V", "2a", 0, 0, 0.3001], ["S", "2b", "1/3", "2/3", 0.7634], ["S", "6c", 0.0799, 0.218, 0.5529], ["S", "6c", 0.1119, 0.5916, 0.2856]], "relaxed_in": "r²SCAN", "starting_structure": "a calculated one from the Materials Project", "slab": {"atoms": 96, "thickness_A": 20.4, "surface_cell": {"a": 6.01, "b": 17.59, "gamma": 90.0}}}, "ground_state": {"method": "r²SCAN", "program": "dft", "energy_above_hull_meV_per_atom": 27, "magnetic_order": "ferromagnetic", "kind_of_order_is_decided_in_this_method": false}, "notes_on_the_results": {"notes": ["Another cut of this face gives 0.7 J/m², as the mean of its two sides.", "The remaining notes are on the crystal's structure and ground state.", "The magnetic order is undecided, since the lowest states are too close to rank with confidence.", "A distortion to a lower symmetry shifts atoms by up to 0.02 Å, which is averaged out in the structure that is given.", "Calculated moments can open a gap as narrow as this crystal's in one that is really a metal, as r²SCAN's do in TaSe₂, though a real gap may also be wider."]}, "run_times": {"this_property": ["The learned potential PET-OMat, first guess at the structure, which DFT may not use (24 atoms): 10 s on 4 vCPUs (AMD EPYC).", "The learned potential PET-OMat, screening and relaxations of candidate slabs, 5 runs: from 74 s (at most 96 atoms, 1 face) to 5.7 min (at most 96 atoms, 12 faces) on 16 vCPUs, summing to 15 min.", "r²SCAN single point, 19 runs (spin-polarised): from 30 s (24 atoms, 54 k-points) to 18 min (72 atoms, 36 k-points, cell with vacuum) on 16 vCPUs (AMD EPYC), summing to 84 min.", "r²SCAN single point, 3 runs (spin-polarised, cell with vacuum): from 14 min to 26 min (both of those: 96 atoms, 36 k-points) on 32 vCPUs, summing to 59 min.", "r²SCAN relaxation in a fixed cell, 6 runs (spin-polarised, cell with vacuum): from 4.8 min (48 atoms, 12 k-points, 11 steps) to 16 min (72 atoms, 8 k-points, 12 steps) on 16 vCPUs, summing to 54 min.", "r²SCAN relaxation in a fixed cell (96 atoms, 18 k-points, spin-polarised, cell with vacuum, 7 steps): 16 min on 32 vCPUs (Intel Xeon).", "r²SCAN single point with band energies, 3 runs (spin-polarised): from 37 s (24 atoms, 45 k-points, bands at 1 k-point) to 6.8 min (96 atoms, 10 k-points, bands at 14 k-points, cell with vacuum) on 16 vCPUs (AMD EPYC), summing to 12 min.", "r²SCAN single point with band energies (24 atoms, 12 k-points, bands at 1 k-point, spin-polarised): 30 s on 4 vCPUs (Intel Xeon).", "HSE06 single point with band energies (24 atoms, 12 k-points, bands at 7 k-points, spin-polarised): 3.3 min on 16 vCPUs (AMD EPYC).", "HSE06 single point, 2 runs (spin-polarised, cell with vacuum): 16 min (48 atoms, 6 k-points) and 42 min (72 atoms, 3 k-points) on 16 vCPUs (Intel Xeon).", "HSE06 single point (72 atoms, 8 k-points, spin-polarised, cell with vacuum): 27 min on 32 vCPUs (Intel Xeon).", "Together these used 115 vCPU-hours.", "These runs were for 5 cuts of its faces together."]}}